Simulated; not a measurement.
{"formula": "Y4NiTe", "space_group": "Pnma", "property": "electric field gradients and quadrupole couplings", "method": {"name": "r²SCAN", "program": "our DFT code", "known_error": "In our tests on 74 crystals, none a known magnet or with a U, 83 quadrupole couplings lay typically 10% from the measured ones, but small ones can be far off, and in four salts with nearly degenerate d orbitals Fe's Mössbauer splittings were mostly 1.6 to 3 times too large."}, "notes": ["The gradients are for atoms at rest. Vzz is the tensor's principal value of largest size. A coupling is the size of eQVzz/h, for the isotope's tabulated quadrupole moment Q (Stone, IAEA, INDC(NDS)-0833, 2021). A site's number counts its element's sites in the structure's order.", "Spin–orbit coupling is left out, which can move the gradients at and beside Te. In our tests it moved some heavy elements' by next to nothing, and Bi's in Bi₂Se₃ by over half.", "The gradient at Ni is less sure than the known error says. In our repeats of gradients over 0.3 × 10²¹ V/m² that passed our other checks, our DFT code's and VASP's sizes differed by over a quarter at 17 of 48 sites of Ni and 12 of 44 of Ir, against 4% of all others.", "The gradients are those of the magnetic state, whose order, uneven filling of the orbitals or slight distortion can give a site a gradient or an asymmetry that the structure's symmetry forbids. Where it makes a site's atoms differ, the largest is given. An NQR line leaves out the hyperfine field of that order, which would split it.", "The remaining notes are on the crystal's structure and ground state.", "r²SCAN can give a metal moments that are too large, or that the real one lacks, and can choose the wrong order."], "caution": "Some of these results are doubtful; see the notes after them.", "structure": {"cell": {"a": 8.361, "b": 3.92, "c": 19.244}, "sites": [["Y", "4c", -0.0006, 0.25, 0.0685], ["Y", "4c", 0.363, 0.25, 0.9499], ["Y", "4c", 0.3459, 0.25, 0.1439], ["Y", "4c", 0.4742, 0.25, 0.7178], ["Ni", "4c", 0.2619, 0.25, 0.5505], ["Te", "4c", 0.2282, 0.25, 0.3128]], "relaxed_in": "r²SCAN", "starting_structure": "a calculated one from the Alexandria database"}, "values": {"sites": {"Y1": {"Vzz_1e21_V_per_m2": 3.08, "asymmetry": 0.54}, "Y2": {"Vzz_1e21_V_per_m2": 5.19, "asymmetry": 0.82}, "Y3": {"Vzz_1e21_V_per_m2": -4.36, "asymmetry": 0.42}, "Y4": {"Vzz_1e21_V_per_m2": 3.26, "asymmetry": 0.08}, "Ni": {"Vzz_1e21_V_per_m2": 4.63, "asymmetry": 0.61, "Vzz_axis": "along b", "isotope": "61Ni", "quadrupole_coupling_size_MHz": 18.1, "highest_NQR_line_MHz": 9.62}, "Te": {"Vzz_1e21_V_per_m2": -12.0, "asymmetry": 0.51}}}, "ground_state": {"method": "r²SCAN", "program": "our DFT code", "energy_above_hull_meV_per_atom": 36, "magnetic_order": "ferromagnetic"}, "notes_on_the_results": {"notes": ["By Löwdin's projections, Ni's d orbitals hold 8.85 electrons, and dxy + dx²−y² − (dxz + dyz)/2 − dz² is +0.03, with z along the axis of Vzz. These counts move charge from anions to cations, so they compare only between sites with like neighbours, and to about 0.03 electron. A positive imbalance makes Vzz more positive, but uneven p orbitals, which aren't counted, often outweigh it.", "At Y1, Y2, Y3, Y4 and Te, a coarser mesh of k-points may change the gradient by up to a quarter, or by 0.04 × 10²¹ V/m² where it is small.", "Where the asymmetry is near 1, Vzz's sign and axis say little."]}, "run_times": {"this_property": ["Our DFT code, r²SCAN single point with electric field gradients, 2 runs (24 atoms, spin-polarised): 90 s (144 k-points) and 2.5 min (336 k-points) on 16 vCPUs (AMD EPYC).", "Our DFT code, r²SCAN single point (24 atoms, 144 k-points, spin-polarised): 4.1 min on 16 vCPUs (Intel Xeon).", "Together these used 2.2 vCPU-hours."]}}